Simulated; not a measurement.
{"formula": "SrMgPt2In", "space_group": "I-4m2", "property": "relaxed structure and formation energy", "method": {"name": "r²SCAN", "program": "our DFT code", "known_error": "On alloys and other crystals with few anions or none in our tests, it missed measured formation enthalpies by 0.05 eV per atom and volumes by 1.5% on average. Its competing phases and elements may have used any of our builds. Put on one zero, their energies agreed within 0.13 meV per atom in nine of ten, but about one magnetic run in fifty ended in another state."}, "notes": ["A learned potential took the relaxation's first steps, and DFT finished it. No distortion of lower symmetry was looked for, except any that an order of spins or orbitals brings, so the crystal may be unstable against one.", "The values with spin–orbit coupling rest on a further run, with no atom moved. All the others leave it out. In our tests on six compounds, our DFT code and VASP differed by 0.01 eV per atom on average in the coupling's effect on the formation energy.", "The hull is built from a list of measured and predicted phases of these elements, in the same method. Most of those were relaxed by a learned potential and then loosely by DFT, which in a few left the potential's cell as it was.", "In our tests the cohesive energies of 22 transition metals missed by 0.4 eV per atom on average, and a compound carries its elements' errors in proportion.", "The states at the Fermi level are averaged over about 0.1 eV.", "Our list of phases has no other structure of this formula, so none was compared."], "values": {"formation_energy_eV_per_atom": -0.86, "energy_above_hull_meV_per_atom": 34, "cohesive_energy_eV_per_atom": 4.31, "band_gap_eV": 0.0, "states_at_fermi_level_per_eV_per_atom": 0.4, "unenhanced_sommerfeld_coefficient_mJ_per_K2_per_mol_of_atoms": 0.93, "density_g_per_cm3": 9.2, "volume_Å3_per_atom": 22.27, "magnetic_order": "none", "formation_energy_with_spin_orbit_eV_per_atom": -0.829, "band_gap_with_spin_orbit_eV": 0.0, "states_at_fermi_level_with_spin_orbit_per_eV_per_atom": 0.4, "dimensions_of_bonding": 3, "is_polar": false, "nearest_neighbours_Å": {"Pt–Pt": 2.63, "Mg–Pt": 2.73, "Pt–In": 2.73, "Sr–Pt": 3.33}, "neighbours": {"Sr": "8 Pt at 3.33 Å, 4 Mg at 3.68 Å and 4 In at 3.68 Å", "Mg": "4 Pt at 2.73 Å, 4 In at 3.06 Å and 4 Sr at 3.68 Å [distorted cuboctahedron]", "Pt": "1 Pt at 2.63 Å, 2 Mg at 2.73 Å, 2 In at 2.73 Å and 4 Sr at 3.33 Å", "In": "4 Pt at 2.73 Å, 4 Mg at 3.06 Å and 4 Sr at 3.68 Å [distorted cuboctahedron]"}, "lowest_mixture_of_other_formulas": [{"formula": "SrPtIn", "space_group": "Pnma", "share_of_atoms": 0.6, "formation_energy_eV_per_atom": -0.882, "structure_is_from": "the Materials Project"}, {"formula": "MgPt", "space_group": "P4/mmm", "share_of_atoms": 0.4, "formation_energy_eV_per_atom": -0.912, "structure_is_by_analogy": true}], "energy_above_that_mixture_meV_per_atom": 34}, "structure": {"cell": {"a": 4.321, "c": 11.927}, "sites": [["Sr", "2a", 0, 0, 0], ["Mg", "2c", 0, 0.5, 0.25], ["Pt", "4e", 0, 0, 0.3896], ["In", "2d", 0, 0.5, 0.75]], "relaxed_in": "r²SCAN", "before_relaxation": {"source": "a calculated one from the Alexandria database", "space_group": "I-4m2", "cell": {"a": 4.345, "c": 12.05}, "sites": [["Sr", "2a", 0, 0, 0], ["Mg", "2c", 0, 0.5, 0.25], ["Pt", "4e", 0, 0, 0.3896], ["In", "2d", 0, 0.5, 0.75]]}}, "notes_on_the_results": {"notes": ["The formation energy is relative to fcc Sr (ferromagnetic in r²SCAN, unlike the real metal; the moments lower that metal by about 8 meV per Sr atom), hcp Mg, fcc Pt and tetragonal In.", "No lower state came from starting with parallel spins."]}, "run_times": {"relaxation_and_ground_state": ["The learned potential PET-MAD, first guess at the structure, which DFT may not use (5 atoms): 11 s on 4 vCPUs (Intel Xeon).", "Our DFT code, r²SCAN single point, 5 runs (5 atoms): from 7 s (256 k-points, light settings) to 16 s (864 k-points) on 4 vCPUs, summing to 52 s.", "Our DFT code, r²SCAN relaxation (5 atoms, 400 k-points, 5 steps): 14 s on 4 vCPUs (AMD EPYC).", "Our DFT code, r²SCAN single point with band energies (5 atoms, 400 k-points, bands at 184 k-points): 25 s on 4 vCPUs (Intel Xeon).", "Our DFT code, r²SCAN single point with density of states (5 atoms, 243 k-points, 1,944-point k-mesh for the density of states): 16 s on 4 vCPUs (AMD EPYC).", "Our DFT code, r²SCAN+SOC single point with density of states (5 atoms, 243 k-points, 1,944-point k-mesh for the density of states): 16 s on 16 vCPUs (AMD EPYC).", "Together these used 12 vCPU-minutes."]}}